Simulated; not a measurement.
{"material": "amorphous Hf₅₄Bi₂₈Si₁₈ oxide", "nominal_atomic_percent": {"Bi": 9.79, "Hf": 18.88, "O": 65.03, "Si": 6.29}, "how_its_cells_were_made": "The learned potential PET-MAD-S 1.6 cooled 6 melts of about 101 atoms (starting temperature 4400 to 4500 K) at 97 to 99 K/ps, with its pressure corrected to DFT's, to 45% of their starting temperature, and then to 300 K in a few ps. VASP, in r²SCAN+rVV10 without spin, then relaxed each glass's atoms and volume at 0 K. Springs kept the hot anions from pairing. So fast a quench leaves more disorder than a real glass has, and the composition may really crystallise or unmix.", "cells": 6, "density": {"method": "The volume that VASP's r²SCAN+rVV10 gave after the learned potential's quench.", "known_error": "It was 4% from the measured density (root mean square) in 45 oxide glasses and dense films.", "g_per_cm3": 8.04}, "thermal_conductivity": {"method": "Calculated by the harmonic theory of Allen and Feldman, in r²SCAN+rVV10 without spin, by our plane-wave PAW DFT code. That relaxed each cell's atoms again at its volume, to 0.003 eV/Å, and found its force constants by perturbation theory, at 500 eV and Γ. They were interpolated to 4×4×4 wavevectors, with the long-ranged forces of the Born charges. A mode's diffusivity sums its couplings to the others by the heat flux, and we gave that sum's delta function a Gaussian's standard deviation of 1 to 1.1 meV, which is four spacings of the lower half of the modes. The modes have Bose–Einstein statistics, and the structure is frozen at every temperature. Anharmonicity, the long free paths of sound waves, any electrons' heat and a film's interfaces are left out.", "known_error": "It usually reads low, and it failed its check on films. For about 55 bulk oxide glasses at room temperature, it gave a median 0.8 of the measured value, and 0.65 to 1.1 for eight in ten. About a quarter of those were measured as diffusivities, which we multiplied by our own heat capacities. For 19 oxide and nitride films the median was 0.8 too, but that range was 0.5 to 1.6, and it predicted the changes between one laboratory's films no better than assuming none. In–Zn and In–Ga–Zn oxides read 0.45 to 0.75, and no oxide of Hf or Zr could be checked. Other temperatures are nearly unchecked, and the cold values can be much lower still, as Si₃N₄'s was at 100 K.", "numerical_tests": "In tests on three to fourteen oxide cells each, other k-points, a higher cutoff or HSE06 moved the value at 300 K by under 2%. Twice the atoms moved Al₂O₃'s by 2%, and SiO₂'s by −1 ± 8%. VASP's force constants, with our own sum, agreed within 3% in two cells.", "cautions": ["Some of these results are doubtful; see the notes after them."], "at_300_k_w_per_m_k": 0.644, "its_standard_error_over_the_cells": 0.02, "by_cell_at_300_k_w_per_m_k": {"1": 0.593, "2": 0.657, "3": 0.722, "4": 0.633, "5": 0.605, "6": 0.652}, "thermal_diffusivity_at_300_k_mm2_per_s": 0.284, "by_temperature_w_per_m_k": {"100 K": 0.329, "150 K": 0.446, "200 K": 0.534, "250 K": 0.598, "300 K": 0.644, "400 K": 0.701, "500 K": 0.733, "600 K": 0.753}, "notes_on_the_results": {"cautions": ["In cell 5, some interpolated modes away from Γ are imaginary, and are left out."]}}, "minimum_thermal_conductivity": {"method": "Cahill and Pohl's formula, for comparison, with the speeds of sound from Voigt's averages of VASP's r²SCAN+rVV10 elastic constants. For those a learned potential proposed how the ions follow a strain.", "known_error": "For about 75 oxides and nitrides, the value at 300 K was a median 1.0 times the measured one, and 0.7 to 1.6 for eight in ten. Such cells' Young's moduli average about a fifth under the measured ones, so the speeds are probably a tenth low.", "longitudinal_and_transverse_speeds_km_per_s": [4.05, 2.16], "at_300_k_w_per_m_k": 0.76, "at_high_temperature_w_per_m_k": 0.81}, "thermodynamics": {"method": "Our harmonic sums over the same r²SCAN+rVV10 modes of our DFT code, at constant volume.", "known_error": "They weren't checked against measurements. They leave out anharmonicity, expansion, the glass transition and the configurational entropy.", "heat_capacity_j_per_g_k": {"100 K": 0.129, "150 K": 0.184, "200 K": 0.226, "250 K": 0.258, "300 K": 0.282, "400 K": 0.313, "500 K": 0.332, "600 K": 0.344}, "vibrational_entropy_at_300_k_j_per_k_and_mole_of_atoms": 21.7, "zero_point_energy_mev_per_atom": 68.9}, "vibrations": {"method": "Our sums over the same harmonic r²SCAN+rVV10 modes and Allen–Feldman diffusivities of our DFT code, with the cells pooled. A participation ratio is 1 where all atoms share a mode's energy equally.", "known_error": "They weren't checked against measurements. In four cells of various glasses, VASP's wavenumbers agreed within about 5 cm⁻¹ (root mean square). So small a cell describes the lowest band poorly, and overstates a localised mode's participation ratio.", "columns": ["per cent of the modes", "their mean diffusivity in mm²/s", "per cent of the conductivity at 300 K", "their mean participation ratio at Γ", "per cent of the infrared intensity at Γ, by the Born charges of every cell"], "by_wavenumber_per_cm": {"0 to 100": [13.6, 0.397, 25.2, 0.2, 1.6], "100 to 200": [18.7, 0.271, 22.8, 0.3, 5.9], "200 to 300": [14.4, 0.254, 15.2, 0.34, 16.7], "300 to 400": [12.7, 0.276, 13.1, 0.31, 19.2], "400 to 500": [12.5, 0.261, 10.6, 0.28, 16.9], "500 to 600": [10.4, 0.283, 8.0, 0.28, 12.0], "600 to 700": [6.2, 0.258, 3.6, 0.19, 5.8], "700 to 800": [3.1, 0.12, 0.7, 0.11, 3.8], "800 to 900": [3.3, 0.081, 0.4, 0.06, 6.3], "900 to 1000": [3.3, 0.092, 0.3, 0.07, 6.6], "1000 to 1100": [1.7, 0.122, 0.2, 0.05, 5.3]}}, "dielectric_response": {"method": "Perturbation theory in r²SCAN+rVV10 by our DFT code, on a shifted 2×2×2 mesh, with the ions' part from the harmonic modes at Γ. One soft mode can dominate that part in a cell, so these are medians over every cell.", "known_error": "These weren't themselves checked against measurements. In 356 oxide cells both constants were a median 2% above those of a method in VASP, whose static constant erred by about 25% against measured oxides. That one was 1.6 to 1.8 times too high for five of nine films with much La or Zr, and only 0.4 to 0.6 of the four highest measured constants, those of Nb₂O₅, SrTa₂O₆, LaLuO₃ and a bismuth borate.", "electronic_dielectric_constant": 4.25, "static_dielectric_constant": 20.3, "mean_born_charges_e": {"Bi": 4.13, "Hf": 4.97, "O": -2.42, "Si": 3.59}}, "run_times": ["r²SCAN+rVV10 relaxation, perturbation theory with a field and Allen–Feldman sums in our DFT code, 6 runs (100 to 103 atoms): 763 to 987 s each on 16 vCPUs (AMD EPYC)."]}